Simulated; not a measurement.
{"formula": "RhGe2", "space_group": "C2/m", "property": "optical response and colour of a metal", "method": {"name": "r²SCAN", "program": "dft", "known_error": "In our tests on 21 metals, its reflectance near 633 nm missed the measured one by 4 percentage points in the median, but by 19 to 28 in copper, TiN and AuAl₂, and in an earlier test by 38 in VN."}, "notes": ["The spectrum is that of independent particles, without local fields or spin–orbit coupling. The free electrons' damping isn't calculated, but taken as 0.1 eV. The transitions between bands are smeared by 0.1 eV, and their lifetimes, which would smooth peaks and dips, are left out.", "A reflectance is a flat surface's at normal incidence, and the colour is that of its mirror reflection in daylight. They and ε are means over polarisations. The film is free-standing and has that mean ε, and the sunlight is AM1.5G. The sphere is far smaller than the wavelength, and a value for a range is a mean over photon energy.", "The lowest plasmon is taken as the first energy at which ε₁ rises through zero with an ε₂ under 2, or under 5 if that zero is sharp. The strongest peak of energy loss can lie far higher. Over 8 eV ε₁ often grazes zero, so the plasmon can be many eV wide, and another zero could have counted. Its energy hasn't been tested against measurement."], "values": {"unscreened_plasma_energy_of_free_electrons_eV": 3.79, "least_unscreened_plasma_energy_over_polarisations_eV": 2.74, "polarisation_of_plasmon_and_onset": "in the direction in which the crystal conducts best", "lowest_plasmon_eV": 19.32, "interband_onset_eV": null, "reflectance_percent": {"450 nm": 51, "550 nm": 52, "633 nm": 53, "650 nm": 52}, "permittivity_at_633_nm": {"ε1": 13, "ε2": 25}, "interband_ε2": {"0.5 eV": 24, "0.75 eV": 27, "1 eV": 25, "1.25 eV": 19, "1.5 eV": 19, "2 eV": 25, "3 eV": 18, "5 eV": 15}, "colour_CIELAB": {"L*": 77, "a*": 0, "b*": 1, "C*": 1}, "sunlight_absorbed_by_an_opaque_piece_percent": 47, "daylight_through_a_10_nm_film_percent": 18, "width_of_hyperbolic_range_eV": 0.03, "absorption_of_a_small_sphere_in_water_um2_per_um3": {"400 to 700 nm": 10, "700 to 1350 nm": 4.4}, "mean_interband_ε2_from_800_to_2500_nm": 22}, "structure": {"cell": {"a": 8.638, "b": 3.463, "c": 7.51, "beta": 120.05}, "sites": [["Rh", "4i", 0.1547, 0, 0.2001], ["Ge", "4i", 0.1567, 0, 0.5462], ["Ge", "4i", 0.4042, 0, 0.1071]], "relaxed_in": "r²SCAN", "starting_structure": "a calculated one from the Alexandria database"}, "ground_state": {"method": "r²SCAN", "program": "dft", "energy_above_hull_meV_per_atom": 67, "magnetic_order": "none"}, "notes_on_the_results": {"notes": ["The free electrons' plasma energy is 3.79 eV (5.2 along b, 3.0 at 23° from c and 2.7 at 54° from a). The plasmon is given for light polarised in the direction in which the crystal conducts best. That polarisation's ε₁ first rises through zero at 1.32 eV, but with an ε₂ of 17 that is too damped to count as a plasmon. The lowest zero that is sharp, or has little loss, is the plasmon at 19.32 eV.", "Up to 8 eV, the mean ε₂ of the transitions between bands has local peaks of 29 at 0.8 eV and 24 at 2.0 eV. For light polarised in the direction in which the crystal conducts best, the ε₂ of the transitions between bands is already over 1 at 0.3 eV, the lowest energy that is looked at, so no onset is given. A clear window, in which it stays under 1 just above the plasmon, is looked for only where the plasmon lies under 5 eV.", "At 633 nm, depending on the polarisation, the reflectance runs from 49 to 55%, a contrast of 6 points.", "The absorption of a small sphere of it in water has no strong, clear peak between 0.5 and 5 eV, but rises to 37 μm² per μm³ by 5 eV. The sphere's plasmon needs ε₁ near −3.5 and a small ε₂.", "From 0.38 eV to 1.31 eV, ε₁ is negative for one polarisation and positive for another, and that is the widest of several such stretches. But to count as hyperbolic it has to be larger in size than ε₂ in both, and no such range is 0.05 eV wide. Within that stretch it comes nearest at 0.62 eV, where ε is −40 + 38i along b and 29 + 27i at 9° from a."]}, "run_times": {"this_property": ["r²SCAN single point with independent-particle optics (6 atoms, 756 k-points, 86 bands, k·p interpolation between the k-points): 90 s on 4 vCPUs (AMD EPYC)."]}}